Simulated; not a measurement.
{"material": "amorphous Al₂O₃ on Ge", "family": "amorphous insulators on silicon, germanium and other cubic channels", "design": {"channel": "Ge", "host": "Al", "guest": "Al", "share": 0.3, "nitrogen": 0}, "what": "one periodic stack of amorphous Al₂O₃ and Ge(001), with two interfaces", "formula": "Al60Ge88O106", "method": "A stack is periodic, with two abrupt interfaces on Ge(001), and has no native oxide, interlayer, hydrogen or fixed charge. The insulator has just enough extra anions to take the electrons of the faces' cut bonds. The insulator was melted and quenched between the faces by the learned potential PET-MAD, with every mass set to 25 u, under restraints that keep the channel whole, its back bonds free of anions, the anions apart and the film unpolarised. Then r²SCAN relaxed it for up to about eight steps at one k-point, with the channel's inner planes held, and lined up the two sides by the potentials at their atoms. The insulator's edges are medians over 6 cells of the glass alone, which PET-MAD quenched and r²SCAN relaxed. They are from PBE0 with 1/ε∞ of exact exchange, in one snapshot of PET-MAD's zero-point and 300 K vibrations. The channel's edges are HSE06's at r²SCAN's lattice, with the valence edge raised as spin–orbit coupling raises r²SCAN's. The code is our DFT code, but for the channel's lattice and spin–orbit shift and the glass's ε∞, which are VASP's.", "check_against_measurements": {"summary": "This method failed its check, against internal photoemission from one group on 12 channels and photoemission from seven groups on silicon. Between channels, a change in the insulator's conduction edge over the channel's valence edge was 0.68 eV off (root mean square), where 0.5 was allowed and predicting no change gives 0.70. A change of insulator was 0.69 eV off for electrons, against 0.64, and 0.87 for holes, against 0.92. Without silica, both were about twice as far off as predicting no change. Against internal photoemission, the conduction edges of insulators other than silica lay 0.5 eV too low on silicon, on average, and 0.5 eV too high on germanium. Barriers for holes were 0.7 eV too high on average, and Al₂O₃'s and HfO₂'s on silicon 0.9 to 2.3 eV too high. Nine of the alloy channels weren't compared, SiGe among them. The channel's gap, which the barrier for electrons subtracts, is unchecked, as are the density, the permittivity and the bonds.", "properties": {}}, "caveats": ["The potential feels no long-range field, and it sets where the ions near the interface end up, and so the interface's dipole. Melting eight pairs again in r²SCAN moved their mean barriers by up to 0.7 eV, and the standard errors leave that out.", "A stack has a gap if r²SCAN gives it over 0.3 eV at its one k-point. The others are averaged in, and the mean is unsound if they are the majority.", "By our own rule, a cell is partly crystallised if its cations' strongest Bragg peak is over half a perfect crystal's. Glassy ones have 0.15 to 0.4 of it, and some lie between.", "The hybrid's gaps of these glasses can miss those of real films by about 2 eV either way. Silica's is 9.9 eV against a measured 8.9 (Afanas'ev and Stesmans, 2000)."], "against_photoemission": "In this design's mean, the insulator's conduction edge over the channel's valence edge is 0.47 eV above one group's measured value, and the barrier for holes is 0.73 eV above what follows from that group's gap of the insulator.", "this_stack": {"electron_barrier_ev": 2.712, "hole_barrier_ev": 3.92, "r2scan_gap_at_one_k_point_ev": 0.774}, "mean_of_all_stacks": {"electron_barrier_ev": 2.698, "hole_barrier_ev": 3.934, "percent_with_a_gap": 90.0}, "partly_crystallised": false, "strongest_bragg_peak_of_the_cations": 0.194, "mean_atom_of_the_channel_faces": {"bonds_to_insulator_anions": 2.062, "bonds_to_insulator_cations": 0.062, "bonds_along_the_face": 0.0, "share_with_under_four_bonds": 0.0}, "largest_force_left_ev_angstrom": 0.081, "quench_ps": 14.1, "structure_from_learned_potential": {"lattice_angstrom": [[11.361, 0.0, 0.0], [0.0, 11.361, 0.0], [0.0, 0.0, 31.194]], "sites_fractional": [["Ge", 0.0066, 0.9709, 0.4554], ["Ge", 0.2716, 0.265, 0.4506], ["Ge", 0.012, 0.5119, 0.4463], ["Ge", 0.2335, 0.7034, 0.4574], ["Ge", 0.4946, 0.0215, 0.4537], ["Ge", 0.7271, 0.2063, 0.4627], ["Ge", 0.4804, 0.4732, 0.4613], ["Ge", 0.7796, 0.7799, 0.4645], ["Ge", 0.1286, 0.3729, 0.4065], ["Ge", 0.379, 0.1324, 0.4032], ["Ge", 0.1388, 0.8596, 0.41], ["Ge", 0.3793, 0.613, 0.4105], ["Ge", 0.6347, 0.3678, 0.4171], ["Ge", 0.8801, 0.1168, 0.4146], ["Ge", 0.6233, 0.8741, 0.417], ["Ge", 0.8696, 0.6362, 0.4111], ["Ge", 0.9971, 0.2459, 0.3659], ["Ge", 0.2507, 0.9986, 0.3644], ["Ge", 0.0004, 0.7505, 0.3642], ["Ge", 0.2522, 0.4981, 0.3628], ["Ge", 0.5086, 0.2591, 0.3639], ["Ge", 0.7489, 0.9964, 0.3674], ["Ge", 0.5027, 0.7495, 0.3677], ["Ge", 0.7484, 0.501, 0.3679], ["Ge", 0.125, 0.125, 0.3187], ["Ge", 0.375, 0.375, 0.3187], ["Ge", 0.125, 0.625, 0.3187], ["Ge", 0.375, 0.875, 0.3187], ["Ge", 0.625, 0.125, 0.3187], ["Ge", 0.875, 0.375, 0.3187], ["Ge", 0.625, 0.625, 0.3187], ["Ge", 0.875, 0.875, 0.3187], ["Ge", 0.0, 0.0, 0.2732], ["Ge", 0.25, 0.25, 0.2732], ["Ge", 0.0, 0.5, 0.2732], ["Ge", 0.25, 0.75, 0.2732], ["Ge", 0.5, 0.0, 0.2732], ["Ge", 0.75, 0.25, 0.2732], ["Ge", 0.5, 0.5, 0.2732], ["Ge", 0.75, 0.75, 0.2732], ["Ge", 0.125, 0.375, 0.2276], ["Ge", 0.375, 0.125, 0.2276], ["Ge", 0.125, 0.875, 0.2276], ["Ge", 0.375, 0.625, 0.2276], ["Ge", 0.625, 0.375, 0.2276], ["Ge", 0.875, 0.125, 0.2276], ["Ge", 0.625, 0.875, 0.2276], ["Ge", 0.875, 0.625, 0.2276], ["Ge", 0.0, 0.25, 0.1821], ["Ge", 0.25, 0.0, 0.1821], ["Ge", 0.0, 0.75, 0.1821], ["Ge", 0.25, 0.5, 0.1821], ["Ge", 0.5, 0.25, 0.1821], ["Ge", 0.75, 0.0, 0.1821], ["Ge", 0.5, 0.75, 0.1821], ["Ge", 0.75, 0.5, 0.1821], ["Ge", 0.125, 0.125, 0.1366], ["Ge", 0.375, 0.375, 0.1366], ["Ge", 0.125, 0.625, 0.1366], ["Ge", 0.375, 0.875, 0.1366], ["Ge", 0.625, 0.125, 0.1366], ["Ge", 0.875, 0.375, 0.1366], ["Ge", 0.625, 0.625, 0.1366], ["Ge", 0.875, 0.875, 0.1366], ["Ge", 0.0064, 0.001, 0.0886], ["Ge", 0.2548, 0.2447, 0.0907], ["Ge", 0.9985, 0.5032, 0.0916], ["Ge", 0.2517, 0.7486, 0.0895], ["Ge", 0.5033, 0.002, 0.0891], ["Ge", 0.7544, 0.2474, 0.0899], ["Ge", 0.4988, 0.5046, 0.092], ["Ge", 0.7504, 0.7523, 0.0895], ["Ge", 0.1279, 0.3756, 0.0515], ["Ge", 0.3826, 0.1278, 0.0422], ["Ge", 0.1396, 0.8802, 0.0423], ["Ge", 0.3843, 0.6309, 0.0444], ["Ge", 0.6287, 0.3843, 0.0497], ["Ge", 0.8854, 0.1291, 0.0426], ["Ge", 0.632, 0.8816, 0.0425], ["Ge", 0.8845, 0.6351, 0.0443], ["Ge", 0.9947, 0.2819, 0.0012], ["Ge", 0.2852, 0.9845, 0.9951], ["Ge", 0.0003, 0.7708, 0.9967], ["Ge", 0.2483, 0.5002, 0.0068], ["Ge", 0.5277, 0.25, 0.0017], ["Ge", 0.7845, 0.9826, 0.9985], ["Ge", 0.5029, 0.7607, 0.9963], ["Ge", 0.7351, 0.5243, 0.006], ["Al", 0.7988, 0.9049, 0.7019], ["O", 0.0081, 0.1172, 0.796], ["O", 0.8084, 0.4274, 0.5666], ["O", 0.7334, 0.505, 0.9481], ["Al", 0.4142, 0.8502, 0.9102], ["O", 0.8912, 0.8853, 0.4776], ["O", 0.0697, 0.7507, 0.8534], ["O", 0.2293, 0.0111, 0.5652], ["Al", 0.3485, 0.1126, 0.7025], ["O", 0.1811, 0.3735, 0.874], ["O", 0.6883, 0.806, 0.7378], ["O", 0.6683, 0.9026, 0.6685], ["Al", 0.0206, 0.1193, 0.8535], ["Al", 0.9324, 0.6665, 0.7174], ["Al", 0.3143, 0.3573, 0.5756], ["Al", 0.5289, 0.6859, 0.6203], ["Al", 0.0098, 0.221, 0.6026], ["O", 0.8428, 0.0072, 0.7437], ["O", 0.3829, 0.101, 0.6467], ["O", 0.882, 0.2897, 0.7295], ["O", 0.411, 0.7298, 0.867], ["Al", 0.5458, 0.2955, 0.7115], ["O", 0.3906, 0.6679, 0.5899], ["O", 0.7931, 0.6075, 0.7335], ["O", 0.6084, 0.7989, 0.5929], ["O", 0.8632, 0.4668, 0.8757], ["O", 0.0373, 0.744, 0.9383], ["O", 0.908, 0.7978, 0.6929], ["O", 0.5467, 0.2754, 0.9439], ["Al", 0.2764, 0.1053, 0.6065], ["O", 0.0424, 0.4816, 0.9191], ["O", 0.231, 0.3876, 0.6236], ["Al", 0.7485, 0.2782, 0.5641], ["Al", 0.3912, 0.5743, 0.8784], ["O", 0.6567, 0.3701, 0.8667], ["O", 0.1117, 0.6126, 0.4711], ["Al", 0.9988, 0.8386, 0.894], ["O", 0.7424, 0.7376, 0.5163], ["O", 0.273, 0.4174, 0.959], ["O", 0.2413, 0.8252, 0.6394], ["O", 0.3763, 0.3625, 0.4745], ["O", 0.9946, 0.5195, 0.7104], ["O", 0.6533, 0.144, 0.8851], ["O", 0.0419, 0.6801, 0.762], ["Al", 0.0734, 0.507, 0.7622], ["Al", 0.5009, 0.1988, 0.613], ["O", 0.5558, 0.1153, 0.8079], ["Al", 0.8364, 0.1412, 0.7096], ["O", 0.5975, 0.7468, 0.8121], ["O", 0.3194, 0.9703, 0.7169], ["Al", 0.7225, 0.5066, 0.8533], ["O", 0.5525, 0.3286, 0.7837], ["O", 0.6259, 0.6497, 0.6678], ["Al", 0.4433, 0.2221, 0.7941], ["O", 0.4955, 0.3025, 0.6572], ["Al", 0.5632, 0.0396, 0.8579], ["Al", 0.9443, 0.4273, 0.5378], ["Al", 0.664, 0.21, 0.7797], ["O", 0.6515, 0.1544, 0.9968], ["O", 0.6694, 0.9261, 0.8602], ["O", 0.8425, 0.209, 0.6], ["Al", 0.6997, 0.5385, 0.6956], ["Al", 0.1311, 0.4758, 0.5877], ["O", 0.7865, 0.2396, 0.5124], ["O", 0.3436, 0.5765, 0.6647], ["O", 0.2311, 0.2232, 0.7089], ["O", 0.9373, 0.424, 0.4832], ["O", 0.4178, 0.2717, 0.8614], ["O", 0.2328, 0.0596, 0.9509], ["O", 0.2691, 0.7306, 0.72], ["Al", 0.7767, 0.5371, 0.6058], ["O", 0.0465, 0.3402, 0.5688], ["Al", 0.1028, 0.1985, 0.6803], ["O", 0.847, 0.6754, 0.5974], ["O", 0.13, 0.6163, 0.6164], ["O", 0.4681, 0.6193, 0.7544], ["Al", 0.7156, 0.7763, 0.8537], ["Al", 0.8513, 0.0528, 0.6082], ["O", 0.7544, 0.0282, 0.9444], ["Al", 0.5447, 0.4859, 0.7774], ["O", 0.0668, 0.2553, 0.9518], ["O", 0.4474, 0.9852, 0.8868], ["Al", 0.0189, 0.4289, 0.8614], ["O", 0.627, 0.5644, 0.594], ["O", 0.3705, 0.4089, 0.7145], ["O", 0.9829, 0.284, 0.8454], ["O", 0.614, 0.628, 0.991], ["O", 0.0028, 0.3024, 0.6558], ["O", 0.052, 0.9818, 0.8877], ["O", 0.9902, 0.065, 0.5827], ["O", 0.6005, 0.3052, 0.574], ["O", 0.3835, 0.9852, 0.4907], ["Al", 0.5959, 0.7865, 0.6941], ["O", 0.8924, 0.8768, 0.9818], ["Al", 0.4478, 0.6925, 0.8085], ["Al", 0.6375, 0.9418, 0.6155], ["Al", 0.7114, 0.6883, 0.7757], ["O", 0.019, 0.5285, 0.8174], ["O", 0.3062, 0.7092, 0.5065], ["Al", 0.2651, 0.264, 0.8497], ["O", 0.1567, 0.6134, 0.9857], ["O", 0.4886, 0.5201, 0.5196], ["O", 0.6842, 0.6404, 0.8828], ["O", 0.2955, 0.2716, 0.7942], ["O", 0.1866, 0.1355, 0.8637], ["O", 0.8687, 0.1001, 0.8681], ["Al", 0.1806, 0.7825, 0.7616], ["Al", 0.2035, 0.0132, 0.8993], ["O", 0.8287, 0.721, 0.8143], ["O", 0.6787, 0.1963, 0.7234], ["O", 0.803, 0.4724, 0.6586], ["O", 0.6062, 0.1125, 0.4778], ["Al", 0.0796, 0.9569, 0.5595], ["O", 0.2246, 0.5106, 0.7549], ["Al", 0.6844, 0.1769, 0.9409], ["O", 0.4405, 0.5353, 0.8264], ["O", 0.2506, 0.4789, 0.5476], ["Al", 0.2433, 0.3458, 0.7468], ["O", 0.2393, 0.6153, 0.8924], ["O", 0.8027, 0.2715, 0.9226], ["Al", 0.323, 0.848, 0.6849], ["O", 0.7782, 0.9317, 0.5865], ["O", 0.0799, 0.3484, 0.7647], ["Al", 0.5528, 0.4514, 0.5678], ["O", 0.3863, 0.8786, 0.9717], ["O", 0.6052, 0.4428, 0.7209], ["Al", 0.8549, 0.4162, 0.9317], ["Al", 0.7545, 0.7836, 0.5693], ["Al", 0.9782, 0.6806, 0.8153], ["O", 0.029, 0.8199, 0.5678], ["Al", 0.7802, 0.238, 0.8652], ["Al", 0.3546, 0.5989, 0.5405], ["Al", 0.1542, 0.3643, 0.9298], ["O", 0.4484, 0.1863, 0.7362], ["O", 0.1448, 0.1578, 0.6279], ["O", 0.5965, 0.0828, 0.6055], ["O", 0.8312, 0.0477, 0.6636], ["O", 0.0138, 0.5522, 0.5569], ["O", 0.2544, 0.8658, 0.8953], ["O", 0.4289, 0.4386, 0.5987], ["Al", 0.2362, 0.7493, 0.8586], ["O", 0.848, 0.8407, 0.8872], ["O", 0.8976, 0.4001, 0.987], ["Al", 0.9199, 0.3945, 0.6891], ["O", 0.0942, 0.9027, 0.7678], ["O", 0.4621, 0.7911, 0.6666], ["O", 0.5195, 0.746, 0.9377], ["Al", 0.6081, 0.6062, 0.932], ["O", 0.2254, 0.1915, 0.4965], ["Al", 0.0021, 0.014, 0.7542], ["Al", 0.7879, 0.9859, 0.8907], ["Al", 0.1239, 0.6128, 0.9314], ["Al", 0.2694, 0.6798, 0.6288], ["Al", 0.3711, 0.4201, 0.6548], ["Al", 0.3368, 0.5807, 0.7228], ["Al", 0.0075, 0.6833, 0.5863], ["Al", 0.5219, 0.3486, 0.8938], ["O", 0.1033, 0.9855, 0.5017], ["O", 0.4923, 0.5024, 0.9122], ["O", 0.0129, 0.108, 0.7096], ["O", 0.6798, 0.5382, 0.8], ["O", 0.7917, 0.247, 0.8068], ["O", 0.3659, 0.2128, 0.5778], ["Al", 0.2541, 0.0463, 0.5102], ["O", 0.2815, 0.7459, 0.8042], ["Al", 0.9523, 0.2629, 0.785]]}, "structure_after_r2scan": {"lattice_angstrom": [[11.361, 0.0, 0.0], [0.0, 11.361, 0.0], [0.0, 0.0, 31.194]], "sites_fractional": [["Ge", 0.9969, 0.969, 0.453], ["Ge", 0.2634, 0.2611, 0.449], ["Ge", 0.0056, 0.5117, 0.4453], ["Ge", 0.226, 0.702, 0.4558], ["Ge", 0.4898, 0.0232, 0.4532], ["Ge", 0.7227, 0.2076, 0.4613], ["Ge", 0.4708, 0.4691, 0.4598], ["Ge", 0.7718, 0.7787, 0.4622], ["Ge", 0.1236, 0.3734, 0.4065], ["Ge", 0.375, 0.1315, 0.4025], ["Ge", 0.1341, 0.8601, 0.4097], ["Ge", 0.3739, 0.6124, 0.4101], ["Ge", 0.6307, 0.3689, 0.4174], ["Ge", 0.8759, 0.1184, 0.4142], ["Ge", 0.6171, 0.8748, 0.4168], ["Ge", 0.866, 0.6358, 0.4101], ["Ge", 0.9952, 0.2453, 0.365], ["Ge", 0.2484, 0.9966, 0.3635], ["Ge", 0.9988, 0.749, 0.3634], ["Ge", 0.2498, 0.4956, 0.3622], ["Ge", 0.5065, 0.2584, 0.3635], ["Ge", 0.7467, 0.9954, 0.367], ["Ge", 0.5003, 0.7479, 0.3669], ["Ge", 0.7463, 0.4999, 0.3667], ["Ge", 0.125, 0.125, 0.3187], ["Ge", 0.375, 0.375, 0.3187], ["Ge", 0.125, 0.625, 0.3187], ["Ge", 0.375, 0.875, 0.3187], ["Ge", 0.625, 0.125, 0.3187], ["Ge", 0.875, 0.375, 0.3187], ["Ge", 0.625, 0.625, 0.3187], ["Ge", 0.875, 0.875, 0.3187], ["Ge", 0.0, 0.0, 0.2732], ["Ge", 0.25, 0.25, 0.2732], ["Ge", 0.0, 0.5, 0.2732], ["Ge", 0.25, 0.75, 0.2732], ["Ge", 0.5, 0.0, 0.2732], ["Ge", 0.75, 0.25, 0.2732], ["Ge", 0.5, 0.5, 0.2732], ["Ge", 0.75, 0.75, 0.2732], ["Ge", 0.125, 0.375, 0.2276], ["Ge", 0.375, 0.125, 0.2276], ["Ge", 0.125, 0.875, 0.2276], ["Ge", 0.375, 0.625, 0.2276], ["Ge", 0.625, 0.375, 0.2276], ["Ge", 0.875, 0.125, 0.2276], ["Ge", 0.625, 0.875, 0.2276], ["Ge", 0.875, 0.625, 0.2276], ["Ge", 0.0, 0.25, 0.1821], ["Ge", 0.25, 0.0, 0.1821], ["Ge", 0.0, 0.75, 0.1821], ["Ge", 0.25, 0.5, 0.1821], ["Ge", 0.5, 0.25, 0.1821], ["Ge", 0.75, 0.0, 0.1821], ["Ge", 0.5, 0.75, 0.1821], ["Ge", 0.75, 0.5, 0.1821], ["Ge", 0.125, 0.125, 0.1366], ["Ge", 0.375, 0.375, 0.1366], ["Ge", 0.125, 0.625, 0.1366], ["Ge", 0.375, 0.875, 0.1366], ["Ge", 0.625, 0.125, 0.1366], ["Ge", 0.875, 0.375, 0.1366], ["Ge", 0.625, 0.625, 0.1366], ["Ge", 0.875, 0.875, 0.1366], ["Ge", 0.0035, 0.002, 0.0888], ["Ge", 0.2512, 0.2467, 0.091], ["Ge", 0.9958, 0.5046, 0.0916], ["Ge", 0.2487, 0.7489, 0.0896], ["Ge", 0.5004, 0.0036, 0.0893], ["Ge", 0.7516, 0.2487, 0.0903], ["Ge", 0.4954, 0.507, 0.092], ["Ge", 0.7474, 0.7536, 0.0894], ["Ge", 0.1205, 0.3732, 0.0507], ["Ge", 0.3749, 0.1268, 0.0419], ["Ge", 0.1318, 0.8775, 0.0422], ["Ge", 0.3762, 0.6284, 0.043], ["Ge", 0.6236, 0.3842, 0.05], ["Ge", 0.8785, 0.1276, 0.0425], ["Ge", 0.6241, 0.8804, 0.0421], ["Ge", 0.8772, 0.6324, 0.0434], ["Ge", 0.9831, 0.2809, 0.0011], ["Ge", 0.2736, 0.9836, 0.9955], ["Ge", 0.9886, 0.7716, 0.9972], ["Ge", 0.2359, 0.5001, 0.0057], ["Ge", 0.5235, 0.2473, 0.0033], ["Ge", 0.7737, 0.9835, 0.9988], ["Ge", 0.4924, 0.7624, 0.996], ["Ge", 0.7249, 0.525, 0.0056], ["Al", 0.7791, 0.8992, 0.7013], ["O", 0.99, 0.1122, 0.7952], ["O", 0.7925, 0.4206, 0.5661], ["O", 0.7224, 0.5046, 0.9479], ["Al", 0.3979, 0.8477, 0.9101], ["O", 0.8802, 0.8865, 0.4753], ["O", 0.0516, 0.7464, 0.8533], ["O", 0.2145, 0.0064, 0.5636], ["Al", 0.3261, 0.1044, 0.7001], ["O", 0.1573, 0.3704, 0.8724], ["O", 0.6675, 0.8005, 0.737], ["O", 0.651, 0.8947, 0.6668], ["Al", 0.0032, 0.115, 0.8527], ["Al", 0.9142, 0.6615, 0.717], ["Al", 0.2993, 0.3522, 0.5734], ["Al", 0.5133, 0.6793, 0.6187], ["Al", 0.9926, 0.2142, 0.6009], ["O", 0.8225, 0.0022, 0.7431], ["O", 0.3635, 0.0947, 0.6451], ["O", 0.8645, 0.2833, 0.7284], ["O", 0.3927, 0.726, 0.8676], ["Al", 0.5224, 0.2934, 0.7104], ["O", 0.3746, 0.6602, 0.5891], ["O", 0.7744, 0.603, 0.7328], ["O", 0.5926, 0.7915, 0.591], ["O", 0.845, 0.4624, 0.8745], ["O", 0.0206, 0.7418, 0.9385], ["O", 0.8891, 0.793, 0.6929], ["O", 0.5381, 0.2738, 0.9456], ["Al", 0.2579, 0.1011, 0.605], ["O", 0.022, 0.4786, 0.9191], ["O", 0.2141, 0.3809, 0.6209], ["Al", 0.7328, 0.2717, 0.5634], ["Al", 0.3736, 0.5704, 0.8794], ["O", 0.6371, 0.3671, 0.867], ["O", 0.1029, 0.6139, 0.4702], ["Al", 0.9805, 0.8347, 0.8939], ["O", 0.7326, 0.735, 0.514], ["O", 0.2558, 0.4196, 0.9569], ["O", 0.2212, 0.8148, 0.6388], ["O", 0.3696, 0.3566, 0.4729], ["O", 0.9755, 0.5138, 0.7101], ["O", 0.6396, 0.1394, 0.885], ["O", 0.0249, 0.6747, 0.7613], ["Al", 0.0555, 0.5018, 0.7616], ["Al", 0.4832, 0.1916, 0.6115], ["O", 0.5353, 0.1122, 0.8075], ["Al", 0.8153, 0.1356, 0.7089], ["O", 0.5789, 0.7416, 0.8117], ["O", 0.296, 0.9632, 0.7153], ["Al", 0.7036, 0.5022, 0.8531], ["O", 0.5279, 0.3216, 0.7816], ["O", 0.606, 0.6434, 0.667], ["Al", 0.4224, 0.2086, 0.7884], ["O", 0.4774, 0.296, 0.6555], ["Al", 0.5464, 0.0378, 0.858], ["Al", 0.9253, 0.4165, 0.535], ["Al", 0.6448, 0.2076, 0.779], ["O", 0.6457, 0.151, 0.9969], ["O", 0.6518, 0.9232, 0.859], ["O", 0.8261, 0.2001, 0.5988], ["Al", 0.682, 0.5335, 0.6948], ["Al", 0.1133, 0.4682, 0.5846], ["O", 0.7807, 0.2426, 0.5116], ["O", 0.3232, 0.5677, 0.664], ["O", 0.2107, 0.2168, 0.7081], ["O", 0.9258, 0.4219, 0.4803], ["O", 0.3928, 0.2777, 0.8688], ["O", 0.2152, 0.0548, 0.9515], ["O", 0.2516, 0.7239, 0.72], ["Al", 0.7618, 0.5314, 0.6046], ["O", 0.0295, 0.3313, 0.5662], ["Al", 0.0822, 0.1924, 0.6793], ["O", 0.8318, 0.6696, 0.5955], ["O", 0.1139, 0.6086, 0.613], ["O", 0.4482, 0.6112, 0.7546], ["Al", 0.698, 0.7732, 0.8529], ["Al", 0.8367, 0.0443, 0.6075], ["O", 0.7406, 0.0241, 0.9441], ["Al", 0.5257, 0.4798, 0.7772], ["O", 0.0528, 0.2528, 0.9514], ["O", 0.4311, 0.9826, 0.8867], ["Al", 0.9999, 0.4246, 0.8602], ["O", 0.6119, 0.5578, 0.593], ["O", 0.3551, 0.3984, 0.7135], ["O", 0.9603, 0.2794, 0.8449], ["O", 0.6049, 0.6293, 0.9907], ["O", 0.9838, 0.2971, 0.6543], ["O", 0.0347, 0.9777, 0.8874], ["O", 0.9745, 0.0566, 0.5813], ["O", 0.5843, 0.2977, 0.5727], ["O", 0.3755, 0.9883, 0.4897], ["Al", 0.5767, 0.781, 0.6929], ["O", 0.8829, 0.8787, 0.9819], ["Al", 0.4294, 0.687, 0.8087], ["Al", 0.6203, 0.9345, 0.6139], ["Al", 0.6919, 0.6834, 0.7751], ["O", 0.0017, 0.5248, 0.8165], ["O", 0.2981, 0.7057, 0.5052], ["Al", 0.2495, 0.2622, 0.8507], ["O", 0.1411, 0.612, 0.9857], ["O", 0.476, 0.5142, 0.5184], ["O", 0.6685, 0.6373, 0.8822], ["O", 0.2798, 0.2643, 0.7944], ["O", 0.169, 0.1327, 0.8637], ["O", 0.8519, 0.0952, 0.867], ["Al", 0.1628, 0.7778, 0.7612], ["Al", 0.185, 0.0104, 0.8996], ["O", 0.8108, 0.7175, 0.8131], ["O", 0.6588, 0.1926, 0.7228], ["O", 0.7858, 0.4682, 0.6577], ["O", 0.6008, 0.1163, 0.4767], ["Al", 0.0653, 0.9506, 0.5571], ["O", 0.2066, 0.5022, 0.753], ["Al", 0.6733, 0.1738, 0.9406], ["O", 0.4225, 0.5315, 0.8273], ["O", 0.2357, 0.4732, 0.5453], ["Al", 0.2242, 0.3388, 0.7464], ["O", 0.2209, 0.6118, 0.8925], ["O", 0.7898, 0.2691, 0.9218], ["Al", 0.3032, 0.8397, 0.6839], ["O", 0.7618, 0.9252, 0.5855], ["O", 0.0616, 0.3429, 0.7647], ["Al", 0.5382, 0.4447, 0.5667], ["O", 0.3732, 0.8765, 0.9718], ["O", 0.5879, 0.4378, 0.7201], ["Al", 0.8425, 0.4141, 0.9314], ["Al", 0.739, 0.7777, 0.5674], ["Al", 0.9607, 0.6772, 0.8147], ["O", 0.0162, 0.8122, 0.5644], ["Al", 0.7671, 0.2353, 0.8646], ["Al", 0.3409, 0.5929, 0.5389], ["Al", 0.1371, 0.3626, 0.9287], ["O", 0.429, 0.1752, 0.7328], ["O", 0.1262, 0.1514, 0.6272], ["O", 0.5762, 0.0742, 0.6036], ["O", 0.8116, 0.0422, 0.6628], ["O", 0.9949, 0.5428, 0.5544], ["O", 0.2377, 0.8632, 0.8955], ["O", 0.4132, 0.4327, 0.5971], ["Al", 0.219, 0.7461, 0.8589], ["O", 0.8298, 0.8371, 0.8866], ["O", 0.8833, 0.396, 0.987], ["Al", 0.9018, 0.389, 0.6882], ["O", 0.0744, 0.8968, 0.767], ["O", 0.4431, 0.7859, 0.6654], ["O", 0.5079, 0.7468, 0.9374], ["Al", 0.5956, 0.6061, 0.932], ["O", 0.2133, 0.189, 0.4949], ["Al", 0.9825, 0.0085, 0.7534], ["Al", 0.7697, 0.9826, 0.8898], ["Al", 0.1057, 0.6096, 0.9315], ["Al", 0.252, 0.671, 0.6273], ["Al", 0.3528, 0.4126, 0.6533], ["Al", 0.3189, 0.5742, 0.722], ["Al", 0.9918, 0.6757, 0.5829], ["Al", 0.5052, 0.349, 0.8965], ["O", 0.0916, 0.9832, 0.4999], ["O", 0.4775, 0.5037, 0.9139], ["O", 0.9935, 0.1012, 0.7085], ["O", 0.6611, 0.5319, 0.7995], ["O", 0.7719, 0.2444, 0.806], ["O", 0.3489, 0.2073, 0.5764], ["Al", 0.2428, 0.0437, 0.5088], ["O", 0.263, 0.7416, 0.8042], ["Al", 0.9334, 0.2578, 0.7843]]}, "definitions": "The barrier for holes is the channel's valence edge less the insulator's, and that for electrons is the insulator's conduction edge less the channel's. By our own rule, the glass's valence edge passes over one filled level for every 20 anions, which in oxides usually puts it 0.2 to 0.7 eV under the highest, and with nitrogen can put it further. Its conduction edge passes over up to as many empty levels that are spread over fewer than ten atoms.", "run_times": ["r²SCAN and HSE06 on the channel's crystal in our DFT code (8 atoms): 44 s on 16 vCPUs (Intel Xeon).", "melt, quench and vibrations of the glass with PET-MAD, 6 runs (125 atoms): 1,840 to 2,189 s each on 4 vCPUs (Intel Xeon).", "r²SCAN relaxation of the glass in our DFT code, 6 runs (125 atoms): 111 to 282 s each on 16 vCPUs (AMD EPYC, Intel Xeon).", "levels of the glass in our DFT code, once with HSE06 and twice with dielectric-dependent PBE0, 6 runs (125 atoms): 141 to 354 s each on 16 vCPUs (AMD EPYC, Intel Xeon).", "melt and quench of the insulator on the channel with PET-MAD, 10 runs (254 atoms): 666 to 2,299 s each on 16 vCPUs (AMD EPYC, Intel Xeon).", "r²SCAN relaxation of the stack in our DFT code, 10 runs (254 atoms): 163 to 1,017 s each on 16 vCPUs (AMD EPYC, Intel Xeon)."]}